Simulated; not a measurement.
{"formula": "Y6Zn2Sb", "space_group": "Immm", "property": "plasma frequency and Fermi velocity", "method": {"name": "r²SCAN", "program": "The DFT code and BoltzTraP2 26.3.1", "known_error": "In our tests on 28 metals, its plasma frequencies missed the measured ones by 13% in the median and were mostly too high, most of all in the magnets Fe and FeSn, at 1.7 and 2.6 times the measured."}, "notes": ["BoltzTraP2 interpolated the bands from 512 irreducible k-points. The sums over the Fermi surface are at 300 K, without spin–orbit coupling. The plasma frequency is Drude's, unscreened. All electrons are taken to have one mean free path λ, which isn't calculated. Correlations that make electrons heavier are left out."], "values": {"plasma_frequency_eV": 1.48, "rms_fermi_velocity_1e5_m_per_s": 2.04, "resistivity_times_mean_free_path_1e-16_ohm_m2": 49.4, "lowest_plasma_frequency_eV": 1.22, "highest_plasma_frequency_eV": 1.72, "resistivity_times_mean_free_path_along_best_axis_1e-16_ohm_m2": 41.8, "resistivity_times_mean_free_path_along_worst_axis_1e-16_ohm_m2": 68.6}, "structure": {"cell": {"a": 9.663, "b": 9.361, "c": 10.966}, "sites": [["Y", "8l", 0, 0.1953, 0.18], ["Y", "8m", 0.2999, 0, 0.2234], ["Y", "8n", 0.3123, 0.2917, 0], ["Zn", "4e", 0.141, 0, 0], ["Zn", "4i", 0, 0, 0.383], ["Sb", "2b", 0, 0.5, 0.5], ["Sb", "2d", 0.5, 0, 0.5]], "relaxed_in": "r²SCAN", "starting_structure": "a calculated one from the Alexandria database"}, "ground_state": {"method": "r²SCAN", "program": "dft", "energy_above_hull_meV_per_atom": 88, "magnetic_order": "none"}, "notes_on_the_results": {"notes": ["The plasma frequency is 1.72 eV along a, 1.46 along b and 1.22 along c, with a root mean square of 1.48. On their own k-mesh, these sums have 0.55 states per eV and atom at the Fermi level.", "The resistivity times λ is 41.8 × 10⁻¹⁶ Ω m² along a, 45.0 along b and 68.6 along c, with a harmonic mean of 49.4."]}, "run_times": {"this_property": ["r²SCAN single point with band energies, 7 runs (18 atoms, 96 k-points): from 25 s (bands at 38 k-points) to 2.1 min (bands at 320 k-points) on 16 vCPUs (Intel Xeon), summing to 8.1 min.", "BoltzTraP2, band interpolation and Boltzmann transport, 4 runs (18 atoms, 13 bands): from 2 s (77 irreducible k-points) to 7 s (512 irreducible k-points) on 4 vCPUs (AMD EPYC), summing to 15 s.", "Together these used 2.2 vCPU-hours."]}}